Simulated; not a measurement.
{"material": "amorphous SiO₂/largely crystalline HfO₂ with an oxide layer of 75% Pm and 25% W", "family": "dipole layers between amorphous silica and largely crystalline hafnia", "design": {"dopant": "W", "codopant": "Pm", "share": 75}, "added_cations_1e14_per_cm2": {"Pm": 5.44, "W": 1.81}, "method": "Learned potentials made this structure. NEP89 quenched the two films, and PET-MAD relaxed them, and then, with every mass set to 25 u, melted the middle of the stack at 5000 K, held it at 3200 K for 4.5 ps, cooled it to 1400 K in 9 ps and then to 100 K, and relaxed it. r²SCAN in our DFT code at 500 eV (PAW, Γ point, dipole correction) then relaxed it for up to 12 steps, towards 0.12 eV/Å. Atoms tagged 0 stayed where the potentials put them, and those tagged 2 moved as one body. The undoped stacks' and crystalline oxides' values were calculated beforehand in our DFT code, with the same PAW files. A threshold shift is the vacuum step of a blank, which is the same stack with a layer of HfO₂, less this stack's. The learned potential is poor for open 4f shells, so it melted La in place of Pm, and only the DFT relaxation tells the two apart. There Pm is trivalent, with its 4f electrons held in the core, so their levels are left out of the gap.", "check_against_measurements": "This method missed its check: for six elements, differences between mean shifts were 0.32 V off, where 0.25 was allowed and predicting no change gives 0.44. That supports a large change's direction, and not its size. The other quantities are unchecked. No measured shift was compared for Pm. No measured shift was compared for W.", "limits": "There is no silicon channel, gate metal or fixed charge, and the layer was put at the interface by hand. The potentials have no explicit long-range electrostatics. PET-MAD's energies favour large dipoles more than r²SCAN's do, so it probably exaggerates differences between layers. The slab's free faces can set its gap. The melt's height is fixed by an assumed volume for each oxide, which the added thickness mostly repeats.", "note": "This is one small glass. Its step scatters from glass to glass by 0.6 to 1.2 V, depending on the layer, so only the mean of many is a prediction. A state's shares are as our DFT code divides it among the atoms, and another division would give other shares.", "caution": "Some of these results are doubtful; see the notes after them.", "zero_of_the_shifts": "The blank only adds HfO₂ to HfO₂, which should shift nothing, yet its vacuum step lies 0.26 ± 0.05 V from that of the stack with no layer, for an unknown cause. So the zero of these shifts is unsure by about that much, and those from the blank were mostly more negative than the measured ones.", "threshold_shift_of_all_cells_V": {"mean": -0.418, "standard_error": 0.075, "cells": 128, "mean_from_the_stack_with_no_layer": -0.153}, "r2SCAN": {"vacuum_step_hafnia_less_silica_eV": -1.662, "slab_gap_eV": 3.222, "highest_filled_state_shares": {"O": 0.94, "Si": 0.03, "Hf": 0.01, "Pm": 0.02, "W": 0.0}, "lowest_empty_state_shares": {"O": 0.41, "Si": 0.02, "Hf": 0.02, "Pm": 0.01, "W": 0.55}, "threshold_shift_V": 0.274, "largest_force_left_eV_per_angstrom": 0.078, "dopants": {"Pm": {"effective_coordination_number": 4.71, "oxygen_bond_angstrom": 2.312, "share_of_its_oxygens_on_Si": 0.46, "share_of_its_oxygens_on_Hf": 0.38}, "W": {"effective_coordination_number": 5.03, "oxygen_bond_angstrom": 1.869, "share_of_its_oxygens_on_Si": 0.45, "share_of_its_oxygens_on_Hf": 0.18}}, "Si_O_Si_bridges": 41, "oxygens_on_one_Si": 14, "O_O_bonds": 0}, "structure_from_the_learned_potentials": {"cell_angstrom": [10.5, 10.5, 29.0], "elements": "O O O Si O O Si Si O O O O O O Si O O Si Si O O O Si O O Si Si Si Si O O O Si Si O O O O O O O O O Si O Si O O O O O O Si Si Si O Si O Si O Si O O Si O Si Si O O O O O O O Hf O O O Hf O O O Hf O O O O Hf Hf Hf O Hf Hf Hf O Hf Hf O Hf O Hf Hf O O O Hf Hf O O O O O Hf O O O Hf O O O Hf Hf O Hf O Hf Hf O O O O O O O O O Hf O O O O O O O O O O Pm O W W O O O O O O Pm Pm Pm O O O Pm O O Pm", "tags": "00101011101100111000011000001111010101111000110011001100011111110000110021212221121112122211212111211121221221111212221222212111111222112222121211111111111111111111111", "positions_angstrom": [[1.993, 1.491, 8.607], [4.124, 2.274, 7.21], [1.071, 0.864, 13.549], [9.264, 4.665, 5.686], [9.002, 9.399, 10.522], [5.684, 2.677, 5.179], [6.204, 10.028, 8.537], [3.668, 4.793, 10.403], [8.297, 1.754, 11.27], [8.797, 4.752, 7.24], [8.306, 7.932, 12.732], [0.767, 5.758, 9.498], [2.145, 7.383, 7.67], [10.11, 0.345, 8.362], [6.491, 4.98, 10.708], [3.999, 10.157, 18.225], [3.61, 3.553, 9.36], [0.971, 0.713, 7.6], [4.201, 2.12, 5.604], [4.209, 0.537, 5.242], [8.827, 8.846, 5.695], [5.022, 4.34, 11.224], [10.368, 9.874, 9.778], [0.707, 1.694, 6.317], [6.186, 9.282, 5.675], [2.077, 8.446, 6.437], [9.853, 7.606, 6.005], [4.667, 9.713, 6.063], [6.813, 1.015, 11.148], [2.963, 7.369, 15.909], [7.691, 4.204, 11.462], [6.723, 4.606, 9.094], [0.854, 7.152, 8.635], [8.853, 3.26, 10.886], [7.365, 2.613, 7.309], [3.63, 6.325, 10.066], [4.688, 10.034, 7.651], [0.186, 1.466, 16.292], [3.046, 0.092, 12.006], [0.747, 8.513, 9.553], [0.677, 0.191, 10.936], [10.065, 7.369, 7.632], [2.804, 2.816, 5.031], [7.881, 3.848, 8.227], [6.985, 10.05, 11.946], [1.714, 7.261, 13.103], [1.689, 9.894, 7.042], [1.978, 3.761, 7.308], [8.952, 3.251, 9.286], [6.435, 6.515, 11.033], [3.549, 8.567, 5.762], [7.71, 10.076, 7.699], [2.126, 5.923, 15.686], [0.884, 5.112, 11.008], [2.926, 2.761, 8.177], [8.186, 3.61, 5.013], [1.425, 3.113, 5.923], [6.294, 0.801, 9.625], [8.497, 9.378, 12.066], [9.294, 10.312, 13.096], [7.595, 7.156, 13.976], [0.955, 6.404, 11.952], [8.332, 7.303, 15.395], [1.484, 10.318, 12.324], [9.304, 6.249, 5.269], [7.235, 2.443, 5.687], [7.643, 9.903, 6.088], [7.726, 0.898, 5.396], [6.057, 8.71, 9.389], [2.33, 4.347, 11.31], [0.268, 4.088, 5.352], [0.856, 7.983, 5.454], [8.245, 4.917, 23.935], [9.392, 1.406, 20.329], [1.701, 3.164, 23.559], [3.361, 7.363, 13.256], [8.243, 1.418, 23.931], [0.229, 10.165, 22.174], [9.616, 8.414, 22.46], [4.159, 1.336, 20.204], [4.079, 9.756, 14.648], [0.227, 3.166, 22.172], [5.325, 8.411, 18.691], [6.98, 4.75, 19.798], [9.707, 3.298, 18.383], [2.952, 10.172, 21.976], [3.785, 8.443, 20.238], [1.702, 10.165, 23.561], [1.702, 6.664, 23.555], [6.952, 6.665, 23.563], [6.57, 10.037, 18.348], [2.88, 3.022, 19.683], [4.368, 8.417, 22.457], [2.703, 10.292, 19.819], [2.996, 8.417, 23.927], [8.051, 10.135, 19.827], [8.0, 6.779, 19.866], [1.013, 5.47, 16.752], [6.948, 3.164, 23.56], [5.406, 1.45, 16.476], [8.334, 3.228, 19.906], [4.658, 3.359, 15.926], [0.553, 1.416, 23.987], [6.682, 8.459, 20.237], [2.996, 4.914, 23.925], [9.615, 1.415, 22.46], [0.214, 1.369, 18.555], [5.804, 8.419, 23.987], [5.478, 3.164, 22.169], [1.119, 7.057, 19.035], [6.982, 1.78, 19.51], [9.443, 5.047, 20.36], [5.402, 1.208, 18.44], [2.954, 6.667, 21.971], [4.163, 4.848, 20.304], [5.48, 6.667, 22.173], [4.363, 1.414, 22.46], [0.555, 4.918, 23.985], [5.313, 8.281, 16.486], [8.203, 10.166, 21.976], [6.951, 10.165, 23.559], [9.614, 4.916, 22.46], [8.246, 8.415, 23.933], [5.441, 5.122, 18.589], [0.555, 8.412, 23.986], [2.758, 6.499, 19.891], [0.153, 5.293, 18.571], [6.111, 4.634, 16.748], [9.086, 6.462, 18.155], [1.547, 1.472, 20.204], [4.503, 3.222, 18.222], [8.202, 6.665, 21.977], [0.23, 6.665, 22.165], [5.804, 4.915, 23.984], [8.516, 10.223, 15.562], [1.711, 4.651, 19.722], [4.367, 4.915, 22.455], [5.802, 1.415, 23.986], [2.949, 3.161, 21.972], [2.994, 1.417, 23.935], [1.358, 10.114, 18.351], [8.2, 3.169, 21.975], [9.215, 8.441, 20.261], [5.482, 10.166, 22.167], [6.144, 3.175, 14.616], [9.255, 10.412, 18.259], [3.298, 4.838, 15.5], [4.862, 8.032, 11.082], [4.051, 6.635, 18.38], [4.431, 8.076, 14.971], [9.932, 0.587, 14.812], [10.282, 3.944, 11.362], [5.746, 1.668, 12.162], [1.214, 6.432, 14.416], [8.807, 2.109, 14.555], [3.506, 2.138, 14.726], [7.442, 5.59, 13.719], [9.735, 8.469, 16.962], [6.661, 0.977, 14.468], [2.453, 0.518, 16.194], [2.102, 2.255, 17.929], [6.558, 6.833, 18.405], [0.552, 9.631, 15.441], [3.538, 2.256, 12.502], [5.977, 7.757, 13.946], [1.224, 8.775, 12.799], [8.005, 4.42, 15.403]]}, "structure_after_r2SCAN": {"cell_angstrom": [10.5, 10.5, 29.0], "elements": "O O O Si O O Si Si O O O O O O Si O O Si Si O O O Si O O Si Si Si Si O O O Si Si O O O O O O O O O Si O Si O O O O O O Si Si Si O Si O Si O Si O O Si O Si Si O O O O O O O Hf O O O Hf O O O Hf O O O O Hf Hf Hf O Hf Hf Hf O Hf Hf O Hf O Hf Hf O O O Hf Hf O O O O O Hf O O O Hf O O O Hf Hf O Hf O Hf Hf O O O O O O O O O Hf O O O O O O O O O O Pm O W W O O O O O O Pm Pm Pm O O O Pm O O Pm", "tags": "00101011101100111000011000001111010101111000110011001100011111110000110021212221121112122211212111211121221221111212221222212111111222112222121211111111111111111111111", "positions_angstrom": [[1.993, 1.491, 8.607], [4.124, 2.274, 7.21], [1.004, 1.025, 13.449], [9.264, 4.665, 5.686], [8.963, 9.44, 10.439], [5.684, 2.677, 5.179], [6.197, 10.051, 8.537], [3.673, 4.828, 10.387], [8.31, 1.764, 11.229], [8.797, 4.752, 7.24], [8.34, 7.969, 12.603], [0.792, 5.742, 9.466], [2.145, 7.383, 7.67], [10.11, 0.345, 8.362], [6.505, 4.951, 10.7], [3.997, 10.324, 17.952], [3.589, 3.582, 9.358], [0.971, 0.713, 7.6], [4.201, 2.12, 5.604], [4.209, 0.537, 5.242], [8.827, 8.846, 5.695], [5.014, 4.356, 11.221], [10.354, 9.881, 9.742], [0.707, 1.694, 6.317], [6.186, 9.282, 5.675], [2.077, 8.446, 6.437], [9.853, 7.606, 6.005], [4.667, 9.713, 6.063], [6.816, 1.054, 11.098], [2.995, 7.598, 15.752], [7.691, 4.176, 11.465], [6.706, 4.566, 9.094], [0.854, 7.152, 8.635], [8.88, 3.272, 10.877], [7.365, 2.613, 7.309], [3.666, 6.362, 10.081], [4.688, 10.034, 7.651], [0.177, 1.645, 16.105], [3.016, 0.373, 11.93], [0.73, 8.509, 9.557], [0.643, 0.265, 10.852], [10.065, 7.369, 7.632], [2.804, 2.816, 5.031], [7.881, 3.848, 8.227], [6.978, 10.108, 11.928], [1.746, 7.425, 12.968], [1.689, 9.894, 7.042], [1.978, 3.761, 7.308], [8.975, 3.285, 9.279], [6.512, 6.488, 10.988], [3.549, 8.567, 5.762], [7.71, 10.076, 7.699], [2.213, 6.121, 15.535], [0.9, 5.156, 10.997], [2.926, 2.761, 8.177], [8.186, 3.61, 5.013], [1.425, 3.113, 5.923], [6.299, 0.856, 9.581], [8.49, 9.43, 11.984], [9.322, 10.363, 12.983], [7.559, 7.273, 13.848], [1.002, 6.514, 11.85], [8.246, 7.544, 15.261], [1.48, 10.498, 12.228], [9.304, 6.249, 5.269], [7.235, 2.443, 5.687], [7.643, 9.903, 6.088], [7.726, 0.898, 5.396], [6.044, 8.77, 9.43], [2.35, 4.391, 11.33], [0.268, 4.088, 5.352], [0.856, 7.983, 5.454], [8.258, 5.086, 23.704], [9.404, 1.573, 20.098], [1.714, 3.333, 23.328], [3.396, 7.541, 13.095], [8.256, 1.586, 23.7], [0.243, 10.334, 21.943], [9.629, 8.583, 22.23], [4.18, 1.491, 19.973], [4.12, 9.981, 14.548], [0.241, 3.335, 21.941], [5.348, 8.559, 18.464], [7.011, 4.922, 19.597], [9.725, 3.477, 18.153], [2.966, 10.341, 21.745], [3.816, 8.612, 20.001], [1.715, 10.334, 23.331], [1.715, 6.832, 23.324], [6.966, 6.833, 23.332], [6.573, 10.197, 18.151], [2.895, 3.173, 19.442], [4.381, 8.586, 22.227], [2.718, 10.454, 19.565], [3.009, 8.586, 23.697], [8.063, 10.305, 19.612], [8.029, 6.95, 19.639], [1.145, 5.617, 16.608], [6.962, 3.333, 23.329], [5.512, 1.604, 16.252], [8.357, 3.4, 19.672], [4.659, 3.494, 15.742], [0.566, 1.584, 23.757], [6.702, 8.613, 20.011], [3.009, 5.083, 23.695], [9.629, 1.584, 22.229], [0.212, 1.52, 18.33], [5.818, 8.587, 23.757], [5.491, 3.332, 21.939], [1.154, 7.226, 18.887], [7.002, 1.97, 19.259], [9.471, 5.219, 20.13], [5.421, 1.366, 18.209], [2.967, 6.835, 21.741], [4.202, 4.998, 20.077], [5.493, 6.835, 21.942], [4.376, 1.583, 22.229], [0.568, 5.086, 23.754], [5.407, 8.411, 16.272], [8.217, 10.334, 21.746], [6.964, 10.334, 23.329], [9.627, 5.084, 22.23], [8.259, 8.584, 23.702], [5.49, 5.264, 18.371], [0.568, 8.581, 23.755], [2.805, 6.648, 19.664], [0.183, 5.498, 18.365], [6.226, 4.66, 16.593], [9.149, 6.71, 17.948], [1.559, 1.638, 19.972], [4.504, 3.374, 17.99], [8.215, 6.834, 21.746], [0.243, 6.833, 21.935], [5.817, 5.084, 23.754], [8.442, 10.399, 15.394], [1.745, 4.804, 19.482], [4.38, 5.084, 22.225], [5.815, 1.583, 23.755], [2.962, 3.329, 21.742], [3.008, 1.585, 23.705], [1.364, 10.288, 18.118], [8.213, 3.337, 21.745], [9.237, 8.626, 20.055], [5.495, 10.335, 21.936], [6.065, 3.296, 14.356], [9.25, 10.564, 18.038], [3.425, 5.084, 15.313], [4.967, 7.941, 11.091], [4.086, 6.77, 18.144], [4.452, 8.278, 14.799], [9.901, 0.734, 14.656], [10.29, 4.002, 11.367], [5.756, 1.719, 12.113], [1.268, 6.601, 14.288], [8.741, 2.241, 14.368], [3.425, 2.295, 14.649], [7.421, 5.714, 13.613], [9.565, 8.674, 16.707], [6.633, 1.101, 14.312], [2.391, 0.664, 16.033], [2.153, 2.361, 17.692], [6.583, 6.981, 18.187], [0.487, 9.786, 15.327], [3.635, 2.422, 12.453], [5.96, 7.913, 13.71], [1.265, 8.941, 12.696], [7.93, 4.373, 15.151]]}, "notes_on_the_results": {"known_limit": "Where our DFT code holds a lanthanide's 4f shell in the core, it uses pslibrary's PAW files with an added f projector. That projector was set by agreement with VASP, so a repeat in VASP isn't wholly independent. "}, "run_times": ["melt and quench of 2 cells with the learned potential PET-MAD, 64 runs (167 atoms): 3,200 to 5,192 s each on 4 vCPUs (AMD EPYC, Intel Xeon).", "r²SCAN relaxation in our DFT code, 128 runs (167 atoms): 168 to 844 s each on 16 vCPUs (AMD EPYC, Intel Xeon).", "HSE06 single point in our DFT code, 4 runs (167 atoms): 476 to 1,114 s each on 16 vCPUs (AMD EPYC, Intel Xeon)."]}